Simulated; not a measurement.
{"formula": "C8H18N2NiP2S2", "space_group": "P2_1/c", "property": "band gap under pressure", "method": {"name": "r²SCAN+rVV10, from cells of slightly less and more volume with the shape and atoms relaxed, at 0 K", "program": "dft", "known_error": "In our tests of r²SCAN on nine mostly stiff crystals without moments, the gap's dE/d ln V was on average 1.0 eV from the measured one and its dE/dP 7 meV per GPa, though a soft crystal's error per GPa can be many times that."}, "notes": ["Its molecules, chains or layers are only weakly bound to one another, so the modulus, and any slope per GPa, is rough.", "The remaining notes are on the crystal's structure and ground state.", "In a crystal of molecules, the gap in r²SCAN+rVV10 was typically 35 to 45% narrower than by G₀W₀ in our tests."], "caution": "Some of these results are doubtful; see the notes after them.", "values": {"gap_slope_with_pressure_meV_per_GPa": -67.5, "gap_slope_with_log_volume_eV": 0.66, "least_direct_gap_slope_with_log_volume_eV": 0.66, "hydrostatic_bulk_modulus_GPa": 9.7}, "structure": {"cell": {"a": 6.24, "b": 6.858, "c": 17.321, "beta": 111.61}, "sites": [["N", "4e", 0.2027, 0.1333, 0.968], ["H", "4e", 0.0794, 0.022, 0.5681], ["H", "4e", 0.1167, 0.5449, 0.3125], ["H", "4e", 0.1187, 0.0284, 0.675], ["H", "4e", 0.1197, 0.615, 0.7085], ["H", "4e", 0.1508, 0.5977, 0.9027], ["H", "4e", 0.16, 0.1118, 0.2621], ["H", "4e", 0.4983, 0.2538, 0.7258], ["H", "4e", 0.5089, 0.2398, 0.6241], ["H", "4e", 0.4761, 0.5286, 0.3275], ["Ni", "2a", 0, 0, 0], ["C", "4e", 0.036, 0.1007, 0.6151], ["C", "4e", 0.0688, 0.0382, 0.203], ["C", "4e", 0.3408, 0.2086, 0.9465], ["C", "4e", 0.4493, 0.1745, 0.1653], ["P", "4e", 0.1385, 0.1507, 0.1206], ["S", "4e", 0.4722, 0.6868, 0.0842]], "relaxed_in": "r²SCAN+rVV10", "starting_structure": "a measured one from the Crystallography Open Database"}, "ground_state": {"method": "r²SCAN+rVV10", "program": "dft", "energy_above_hull_meV_per_atom": 127, "band_gap_eV": 2.26, "magnetic_order": "none"}, "notes_on_the_results": {"notes": ["With 2% less and more volume (steps of 0.02 in ln V), and the shape and atoms relaxed, the pressure changes by +0.21 and −0.18 GPa, which is a bulk modulus of 9.7 GPa. Each 1% of volume changes a by 0.13%, b by 0.56% and c by 0.13%, and the angles too.", "The r²SCAN+rVV10 gap changes by −13 meV when squeezed and by +14 meV when stretched, so dE/d ln V is 0.66 eV and dE/dP is −67.5 meV per GPa.", "The gap stays direct, so the least direct gap has nearly the same slope.", "A slope of under 1 eV in the volume is within the method's error, so even its sign is unsure.", "The remaining notes are on the crystal's structure and ground state.", "Its volume ends 9% smaller than in the measured structure from which it began. The calculation leaves out thermal and zero-point expansion."]}, "run_times": {"this_property": ["r²SCAN+rVV10 relaxation in a fixed cell, 9 runs (66 atoms, 60 k-points): from 29 s (3 steps) to 1.7 min (7 steps) on 16 vCPUs, summing to 7.9 min.", "r²SCAN+rVV10 single point with band energies, 3 runs (66 atoms, 18 k-points, bands at 26 k-points): 15 to 24 s each on 16 vCPUs (Intel Xeon), summing to 61 s.", "Together these used 2.4 vCPU-hours."]}}